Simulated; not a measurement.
{"formula": "CeCoSi", "space_group": "P4/nmm", "property": "plasma frequency and Fermi velocity", "method": {"name": "r²SCAN", "program": "The DFT code and BoltzTraP2 26.3.1", "known_error": "In our tests on 28 metals, its plasma frequencies missed the measured ones by 13% in the median and were mostly too high, most of all in the magnets Fe and FeSn, at 1.7 and 2.6 times the measured."}, "notes": ["BoltzTraP2 interpolated the bands from 440 irreducible k-points. The sums over the Fermi surface are at 300 K, without spin–orbit coupling. The plasma frequency is Drude's, unscreened. All electrons are taken to have one mean free path λ, which isn't calculated. Correlations that make electrons heavier are left out.", "These are the figures of the magnetic order that is given, and can change much with that order.", "Where Ce's 4f states lie at the Fermi level, their correlation can make the real velocity and plasma frequency far lower.", "The remaining notes are on the crystal's structure and ground state.", "r²SCAN leaves the 4f electron of trivalent Ce at the Fermi level, which can make an insulator a metal. A partly filled 4f shell has several states in r²SCAN, and a calculation can end in one that is up to 0.1 eV per atom above the lowest.", "r²SCAN can give a metal moments that are too large, or that the real one lacks, and can choose the wrong order."], "caution": "The crystal's structure or ground state is in some doubt; see the notes after the results.", "values": {"plasma_frequency_eV": 2.99, "rms_fermi_velocity_1e5_m_per_s": 2.71, "resistivity_times_mean_free_path_1e-16_ohm_m2": 17.2, "lowest_plasma_frequency_eV": 2.28, "highest_plasma_frequency_eV": 3.29, "resistivity_times_mean_free_path_along_best_axis_1e-16_ohm_m2": 14.2, "resistivity_times_mean_free_path_along_worst_axis_1e-16_ohm_m2": 29.8, "spin_polarisation_of_current_percent": -34}, "structure": {"origin_choice": 2, "cell": {"a": 4.039, "c": 6.827}, "sites": [["Ce", "2c", 0.25, 0.25, 0.3171], ["Co", "2a", 0.75, 0.25, 0], ["Si", "2c", 0.25, 0.25, 0.831]], "relaxed_in": "r²SCAN", "starting_structure": "a calculated one from the Materials Project"}, "ground_state": {"method": "r²SCAN", "program": "dft", "energy_above_hull_meV_per_atom": 0, "magnetic_order": "ferrimagnetic"}, "notes_on_the_results": {"notes": ["The plasma frequency is 3.29 eV in the ab plane and 2.28 along c, with a root mean square of 2.99.", "The resistivity times λ is 14.2 × 10⁻¹⁶ Ω m² in the ab plane and 29.8 along c, with a harmonic mean of 17.2.", "The mean plasma frequency is 1.72 eV for the majority spin and 2.45 eV for the minority spin, which add in squares. In these sums the two spins have 0.58 and 0.28 states per eV and atom, with root-mean-square velocities of 1.90 and 3.87 × 10⁵ m/s. With one relaxation time, the current's spin polarisation is 34%, in favour of the minority spin.", "The remaining notes are on the crystal's structure and ground state.", "Learned potentials relaxed some other structures of this formula and put them higher, and DFT didn't calculate them, so one may still be lower."]}, "run_times": {"this_property": ["r²SCAN single point with band energies (6 atoms, 720 k-points, bands at 75 k-points, spin-polarised): 81 s on 4 vCPUs (Intel Xeon).", "r²SCAN single point with band energies, 4 runs (6 atoms, 720 k-points, spin-polarised): from 25 s (bands at 180 k-points) to 28 s (bands at 320 k-points) on 16 vCPUs (AMD EPYC), summing to 1.8 min.", "BoltzTraP2, band interpolation and Boltzmann transport, 3 runs (6 atoms): from 4 s (12 bands, 75 irreducible k-points) to 7 s (13 bands, 440 irreducible k-points) on 4 vCPUs (AMD EPYC), summing to 15 s.", "Together these used 35 vCPU-minutes."]}}